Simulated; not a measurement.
{"formula": "Na6U2Mo4O21", "space_group": "P-1", "property": "refractive index and optical absorption", "method": {"name": "r²SCAN by independent particles, moved to HSE06's gap, without excitons, local fields, phonons or spin–orbit coupling", "program": "dft", "known_error": "In our tests on 54 crystals with direct gaps over 1.2 eV, it missed the refractive index measured below the gap by 3% on average, while Abbe numbers were about a quarter too high, and absorption near the edge was often only half the measured."}, "notes": ["The onsets share the error of HSE06's gap.", "Coordinates of k are in the reciprocal axes of the conventional cell.", "The remaining notes are on the crystal's structure and ground state.", "Where empty 5f levels set the gap, that in r²SCAN can be far narrower than a hybrid functional's, and we haven't tested it against measurement.", "With spin–orbit coupling a gap in r²SCAN is usually too narrow, so it needn't be nearer the real one than the gap without."], "caution": "Some of these results are doubtful; see the notes after them.", "structure": {"cell": {"a": 7.621, "b": 8.133, "c": 8.692, "alpha": 72.58, "beta": 79.51, "gamma": 65.31}, "sites": [["Na", "2i", 0.0473, 0.7589, 0.5096], ["Na", "2i", 0.2703, 0.0928, 0.1534], ["Na", "2i", 0.456, 0.3965, 0.8501], ["U", "2i", 0.2159, 0.9205, 0.8144], ["Mo", "2i", 0.0649, 0.5797, 0.1444], ["Mo", "2i", 0.44, 0.2522, 0.5169], ["O", "1a", 0, 0, 0], ["O", "2i", 0.0026, 0.2639, 0.7327], ["O", "2i", 0.0408, 0.9103, 0.7013], ["O", "2i", 0.1488, 0.3559, 0.2732], ["O", "2i", 0.1514, 0.3627, 0.9455], ["O", "2i", 0.2576, 0.6293, 0.0043], ["O", "2i", 0.2723, 0.4603, 0.5539], ["O", "2i", 0.3257, 0.0842, 0.572], ["O", "2i", 0.3855, 0.8169, 0.3461], ["O", "2i", 0.3989, 0.9256, 0.9231], ["O", "2i", 0.4518, 0.6978, 0.6871]], "relaxed_in": "r²SCAN", "starting_structure": "a measured one from the Crystallography Open Database"}, "values": {"refractive_index_at_long_wavelengths": 1.93, "electronic_permittivity": 3.73, "refractive_index_at_589_nm": 1.98, "refractive_index_at_589_nm_by_polarisation": {"at 39° from b": 1.95, "at 30° from a": 1.97, "at 45° from c": 2.02}, "birefringence_at_long_wavelengths": 0.055, "birefringence_at_589_nm": 0.07, "abbe_number": 26, "onset_of_direct_absorption_at_1_per_μm_eV": 4.1, "onset_above_band_gap_eV": 0.01, "onset_of_direct_absorption_at_10_per_μm_eV": 4.15, "direct_absorption_at_589_nm_per_μm": 0, "efficiency_of_an_ideal_solar_cell_0.5_μm_thick_by_direct_absorption_percent": 0.0}, "ground_state": {"method": "r²SCAN", "program": "dft", "energy_above_hull_meV_per_atom": 0, "magnetic_order": "none"}, "notes_on_the_results": {"notes": ["Every transition is moved up by 1.61 eV, which makes the least direct gap 4.10 eV, as in HSE06. That is also its band gap, to within 0.02 eV.", "The transition across r²SCAN's least direct gap, at a point near k = (0.02, −0.11, 0.3), is weak: its Kane energy 2|p|²/m is 0.06 eV, as a mean over polarisations. The first transition at that point whose mean Kane energy is 1 eV or more lies 2.30 eV higher. But absorption is strong just above that gap, so the transition across the least direct gap doesn't describe the edge.", "Some polarisation reaches 1 per μm at 4.10 eV, and at 4.67 eV all of them do, a spread of 0.57 eV. The first polarisation lies at 48° from c and the last at 32° from a, 86° apart.", "Up to 11 eV, the mean ε₂, smoothed by 0.1 eV, has peaks of 2.0 at 4.7 eV, 5.5 at 6.6 eV and 5.0 at 9.9 eV.", "With an empty 5f shell, the real absorption can begin far under HSE06's gap. UO₃'s begins about 1 eV under it (Wei et al., Chem. Sci. 16, 6744, 2025), and uranyl salts absorb from 2.5 eV (Skrodzki et al., Sci. Rep. 8, 11629, 2018), though our HSE06 gives UO₂F₂ a gap of 5.0 eV. If p, d or f levels of uranium form a band edge, spin–orbit coupling mixes them, which can brighten a weak or forbidden transition, though not one that parity forbids, and can shrink the spread between polarisations. r²SCAN misplaces the f levels of uranium, so the transitions from or to them are unreliable.", "Spin–orbit coupling, which is left out, narrows the least direct gap by 0.33 eV, and may move the onsets by as much.", "A uranyl group also absorbs light from about 2.5 eV (Skrodzki et al., 2018, Sci. Rep. 8, 11629), by an excitation within the group, which a band gap leaves out.", "The remaining notes are on the crystal's structure and ground state.", "The ground state's band edges weren't searched for again with spin–orbit coupling, so its gap with that may be too wide."]}, "run_times": {"this_property": ["HSE06 single point with band energies (33 atoms, 3×3×3 k-mesh, bands at 8 k-points): 5.1 min on 32 vCPUs (AMD EPYC).", "r²SCAN single point with independent-particle optics (33 atoms, 48 k-points, 276 bands, k·p interpolation between the k-points): 83 s on 16 vCPUs (AMD EPYC).", "r²SCAN single point with independent-particle optics (33 atoms, 48 k-points, 1 k-point for the optics, 91 empty bands): 39 s on 16 vCPUs (AMD EPYC).", "Together these used 3.3 vCPU-hours."]}}